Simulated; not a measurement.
{"formula": "Ca2Ti3O8", "space_group": "C2/m", "property": "infrared spectrum", "method": {"name": "r²SCAN, from the harmonic vibrations at Γ and the Born charges", "program": "dft", "known_error": "In our tests of r²SCAN on 200 measured infrared and Raman lines of 41 crystals, half of the frequencies were within 1.6% and nine in ten within 7%, soft ones worst, but no intensity was compared with a measurement."}, "notes": ["By symmetry, the optical modes are 10Ag + 8Bg, seen in Raman spectra alone; and 7Au + 11Bu, seen in infrared spectra alone.", "The lines are at their harmonic, transverse frequencies. Stability away from Γ wasn't calculated. Only some are described one by one, mostly the strongest. Intensities are areas, averaged over directions and for a mole of the formula as it's written. A relative one has the largest as 100, and is null where symmetry forbids the line. Brackets give the direction of the field that is absorbed. Only the main shares of the kinetic energy are given. A line with no motion named may still stretch bonds.", "The remaining notes are on the crystal's structure and ground state.", "In a wide-gap oxide of Ti, V, Nb, Ta, Mo or W, the gap in r²SCAN is typically 0 to 15% below the measured edge of absorption, by our tests."], "values": {"infrared_active_lines": 18, "strongest_line_cm-1": 194, "its_intensity_km_per_mol": 2948, "total_intensity_km_per_mol": 16832, "highest_polar_longitudinal_frequency_cm-1": 756, "lines": [{"frequency_cm-1": 82, "symmetry": "Bg", "relative_intensity": null, "raman_active": true, "kinetic_energy": "Ti 89%"}, {"frequency_cm-1": 131, "symmetry": "Au (∥ b)", "relative_intensity": 74, "raman_active": false, "kinetic_energy": "Ti 67%, O 24%", "motion": "stretches Ti–O"}, {"frequency_cm-1": 194, "symmetry": "Bu (⊥ b)", "relative_intensity": 100, "raman_active": false, "kinetic_energy": "Ti 56%, O 34%", "motion": "stretches Ti–O"}, {"frequency_cm-1": 215, "symmetry": "Au (∥ b)", "relative_intensity": 45, "raman_active": false, "kinetic_energy": "Ca 57%, O 40%"}, {"frequency_cm-1": 224, "symmetry": "Bu (⊥ b)", "relative_intensity": 56, "raman_active": false, "kinetic_energy": "Ca 61%, O 36%"}, {"frequency_cm-1": 244, "symmetry": "Bu (⊥ b)", "relative_intensity": 28, "raman_active": false, "kinetic_energy": "Ca 52%, O 47%"}, {"frequency_cm-1": 297, "symmetry": "Au (∥ b)", "relative_intensity": 70, "raman_active": false, "kinetic_energy": "Ti 67%, O 30%", "motion": "stretches Ti–O"}, {"frequency_cm-1": 539, "symmetry": "Bu (⊥ b)", "relative_intensity": 42, "raman_active": false, "kinetic_energy": "Ti 49%, O 49%", "motion": "stretches Ti–O"}, {"frequency_cm-1": 612, "symmetry": "Bu (⊥ b)", "relative_intensity": 35, "raman_active": false, "kinetic_energy": "O 79%, Ti 21%", "motion": "stretches Ti–O"}, {"frequency_cm-1": 697, "symmetry": "Ag", "relative_intensity": null, "raman_active": true, "kinetic_energy": "O 95%", "motion": "stretches Ti–O"}], "all_absorbing_lines_cm-1": [121, 131, 194, 215, 224, 244, 297, 328, 331, 350, 425, 438, 480, 507, 539, 596, 612, 646], "their_relative_intensities": [27, 74, 100, 45, 56, 28, 70, 8, 17, 14, 20, 8, 10, 5, 42, 7, 35, 4]}, "structure": {"cell": {"a": 11.133, "b": 6.07, "c": 5.05, "beta": 110.51}, "sites": [["Ca", "4i", 0.2747, 0, 0.8383], ["Ti", "2a", 0, 0, 0], ["Ti", "4h", 0, 0.2662, 0.5], ["O", "4i", 0.0995, 0, 0.4054], ["O", "4i", 0.3965, 0, 0.548], ["O", "8j", 0.1037, 0.2201, 0.8932]], "relaxed_in": "r²SCAN", "starting_structure": "a calculated one from the Materials Project"}, "ground_state": {"method": "r²SCAN", "program": "dft", "energy_above_hull_meV_per_atom": 9, "magnetic_order": "none"}, "notes_on_the_results": {"notes": ["The Born charges, as means over directions and each element's atoms, are 2.61 for Ca, 4.98 for Ti and −2.52 for O."]}, "run_times": {"this_property": ["r²SCAN DFPT Γ-point phonons, permittivity and Born charges with their ground state (13 atoms, 60 k-points, 96-point k-mesh for the field's response in a reduced basis): 3.0 min on 16 vCPUs (AMD EPYC)."]}}